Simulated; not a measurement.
{"formula": "(C10H6)(C8H4N2)", "space_group": "P-1", "property": "band gap under pressure", "method": {"name": "r²SCAN+rVV10, from cells of slightly less and more volume with the shape and atoms relaxed, at 0 K", "program": "dft", "known_error": "In our tests of r²SCAN on nine mostly stiff crystals without moments, the gap's dE/d ln V was on average 1.0 eV from the measured one and its dE/dP 7 meV per GPa, though a soft crystal's error per GPa can be many times that."}, "notes": ["Its molecules, chains or layers are only weakly bound to one another, so the modulus, and any slope per GPa, is rough.", "The remaining notes are on the crystal's structure and ground state.", "In a crystal of molecules, the gap in r²SCAN+rVV10 was typically 35 to 45% narrower than by G₀W₀ in our tests."], "caution": "Some of these results are doubtful; see the notes after them.", "values": {"gap_slope_with_pressure_meV_per_GPa": 13.4, "gap_slope_with_log_volume_eV": -0.14, "least_direct_gap_slope_with_log_volume_eV": -0.01, "hydrostatic_bulk_modulus_GPa": 10.2}, "structure": {"cell": {"a": 7.033, "b": 7.286, "c": 8.059, "alpha": 114.96, "beta": 91.93, "gamma": 117.34}, "sites": [["C", "2i", 0.0176, 0.3001, 0.436], ["C", "2i", 0.0353, 0.6415, 0.6939], ["C", "2i", 0.0536, 0.4405, 0.6317], ["C", "2i", 0.1088, 0.3788, 0.7631], ["C", "2i", 0.159, 0.3229, 0.8712], ["C", "2i", 0.3961, 0.1237, 0.2398], ["C", "2i", 0.4499, 0.0616, 0.372], ["C", "2i", 0.4706, 0.8624, 0.3056], ["C", "2i", 0.4797, 0.1997, 0.5662], ["H", "2i", 0.0284, 0.1428, 0.3868], ["H", "2i", 0.0649, 0.7521, 0.8447], ["H", "2i", 0.2086, 0.2741, 0.9652], ["H", "2i", 0.4473, 0.7585, 0.1549], ["H", "2i", 0.4638, 0.3538, 0.6162], ["N", "2i", 0.3495, 0.1742, 0.1333]], "relaxed_in": "r²SCAN+rVV10", "starting_structure": "a measured one from the Crystallography Open Database"}, "ground_state": {"method": "r²SCAN+rVV10", "program": "dft", "energy_above_hull_meV_per_atom": 379, "band_gap_eV": 2.72, "magnetic_order": "none"}, "notes_on_the_results": {"notes": ["With 2% less and more volume (steps of 0.02 in ln V), and the shape and atoms relaxed, the pressure changes by +0.22 and −0.19 GPa, which is a bulk modulus of 10.2 GPa. Each 1% of volume changes a by 0.57%, b by 0.53% and c by 0.03%, and the angles too.", "The r²SCAN+rVV10 gap changes by +2 meV when squeezed and by −3 meV when stretched, so dE/d ln V is −0.14 eV and dE/dP is 13.4 meV per GPa.", "The least direct gap changes by 0 meV when squeezed and by 0 meV when stretched, so its dE/d ln V is −0.01 eV and its dE/dP is 0.6 meV per GPa.", "A slope of under 1 eV in the volume is within the method's error, so even its sign is unsure.", "The remaining notes are on the crystal's structure and ground state.", "Its volume ends 8% smaller than in the measured structure from which it began. The calculation leaves out thermal and zero-point expansion."]}, "run_times": {"this_property": ["r²SCAN+rVV10 relaxation in a fixed cell, 11 runs (30 atoms, 144 k-points): from 14 s (1 step) to 53 s (7 steps) on 16 vCPUs, summing to 6.4 min.", "r²SCAN+rVV10 single point with band energies, 3 runs (30 atoms, 36 k-points): from 10 s (bands at 67 k-points) to 12 s (bands at 37 k-points) on 16 vCPUs (Intel Xeon), summing to 33 s.", "Together these used 1.8 vCPU-hours."]}}